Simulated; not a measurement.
{"material": "PdCu3", "structure_type": "space group Pm-3m", "space_group": "Pm-3m (221)", "method": "Plane-wave PAW DFT, on a perfect, fully ordered crystal. r²SCAN, PBEsol and RPBE each relaxed it at 0 K within its space group, and searched its primitive cell for a lower electronic or magnetic state. Each keeps its own lattice. The main method is r²SCAN, whose lattice and moments any further method takes, with no such search. Spin–orbit coupling is left out unless it's named. The linearised Boltzmann equation was solved with harmonic phonons and their couplings from density-functional perturbation theory. It leaves out thermal expansion, anharmonicity, defects, and scattering by other electrons or by spins. A mean resistivity is that of the mean conductivity. A mean free path is the Fermi surface's ρλ over the resistivity, unless it's weighted by the current.", "lab_check": "This method missed its lab check. At room temperature the main method differed from the measured phonon-limited resistivities of 10 compounds by a factor of 1.6 on average (7 too low). Studies of one compound can differ by 70%. It differed from 16 less certain values, most of which include defects' resistance, by a factor of 1.9 on average (15 too low).", "conventional_cell_by_method": {"r²SCAN": {"a_A": 3.6723}, "PBEsol": {"a_A": 3.6542}, "RPBE": {"a_A": 3.7612}}, "primitive_cell_in_r²SCAN": {"vectors_A": [[3.6723, 0.0, 0.0], [0.0, 3.6723, 0.0], [0.0, 0.0, 3.6723]], "fractional_sites": [["Pd", 0.0, 0.0, 0.0], ["Cu", 0.0, 0.5, 0.5], ["Cu", 0.5, 0.0, 0.5], ["Cu", 0.5, 0.5, 0.0]]}, "by_method": {"r²SCAN": {"resistivity_uohm_cm": {"295 K": 2.74, "373 K": 3.5, "673 K": 6.18}, "at_295_K": {"mean_free_path_nm": 29.5, "current_weighted_mean_free_path_nm": 32.3}, "on_the_0_K_Fermi_surface": {"electron_phonon_coupling": 0.13, "transport_coupling": 0.129, "log_mean_phonon_meV": 16.0, "squared_plasma_energy_eV2": 52.2}}, "PBEsol": {"resistivity_uohm_cm": {"295 K": 2.63, "373 K": 3.37, "673 K": 6.04}, "at_295_K": {"mean_free_path_nm": 30.6, "current_weighted_mean_free_path_nm": 33.3}, "on_the_0_K_Fermi_surface": {"electron_phonon_coupling": 0.115, "transport_coupling": 0.118, "log_mean_phonon_meV": 16.6, "squared_plasma_energy_eV2": 49.1}}, "RPBE": {"resistivity_uohm_cm": {"295 K": 3.27, "373 K": 4.12, "673 K": 7.07}, "at_295_K": {"mean_free_path_nm": 26.1, "current_weighted_mean_free_path_nm": 28.7}, "on_the_0_K_Fermi_surface": {"electron_phonon_coupling": 0.139, "transport_coupling": 0.136, "log_mean_phonon_meV": 14.9, "squared_plasma_energy_eV2": 45.4}}, "r²SCAN with spin–orbit coupling": {"resistivity_uohm_cm": {"295 K": 2.8, "373 K": 3.57, "673 K": 6.29}, "at_295_K": {"mean_free_path_nm": 29.5, "current_weighted_mean_free_path_nm": 32.4}, "on_the_0_K_Fermi_surface": {"electron_phonon_coupling": 0.13, "transport_coupling": 0.129, "log_mean_phonon_meV": 16.0, "squared_plasma_energy_eV2": 50.5}}}, "mean_resistivity_at_295_K": {"range_across_methods_as_percent_of_their_mean": 22.0, "over_copper's_in_the_same_functional": {"r²SCAN": 1.65, "PBEsol": 1.62, "RPBE": 1.75, "r²SCAN with spin–orbit coupling": 1.69}}, "convergence_in_r²SCAN_at_295_K": {"meshes": {"electrons": [16, 16, 16], "phonons": [4, 4, 4], "scattering": [16, 16, 16]}, "compared_with": "only a scattering mesh of half the divisions", "largest_change_of_the_resistivity_along_an_axis_percent": -0.5}, "run_times": ["r²SCAN relaxation of the crystal, with a search for lower electronic states, in the DFT code (4 atoms): 30 s on 32 vCPUs (Intel Xeon).", "PBEsol relaxation of the crystal, with a search for lower electronic states, in the DFT code (4 atoms): 14 s on 32 vCPUs (AMD EPYC).", "RPBE relaxation of the crystal, with a search for lower electronic states, in the DFT code (4 atoms): 16 s on 32 vCPUs (AMD EPYC).", "r²SCAN phonons and phonon-limited resistivity, in the DFT code, 2 runs (4 atoms): 204 to 566 s each on 32 vCPUs (AMD EPYC, AMD EPYC 9755).", "PBEsol phonons and phonon-limited resistivity, in the DFT code, 2 runs (4 atoms): 261 to 358 s each on 32 vCPUs (Intel Xeon).", "RPBE phonons and phonon-limited resistivity, in the DFT code (4 atoms): 41 s on one H100.", "r²SCAN with spin–orbit coupling phonons and phonon-limited resistivity, in the DFT code (4 atoms): 2,261 s on 32 vCPUs (Intel Xeon).", "RPBE phonons and phonon-limited resistivity, in the DFT code (4 atoms): 326 s on 32 vCPUs (Intel Xeon).", "r²SCAN with spin–orbit coupling phonons and phonon-limited resistivity, in the DFT code (4 atoms): 122 s on one H100."]}